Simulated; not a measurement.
{"formula": "Ba2Gd(CO3)2F3", "space_group": "Pbcn", "property": "magnetic ordering temperature, exchange couplings and magnons", "method": {"name": "r²SCAN fit to collinear orders' energies, with a classical Monte Carlo", "program": "The DFT code and UppASD 6.0.2", "known_error": "Our tests had too few crystals with such spins to give its error."}, "notes": ["These values belong to the calculated collinear order, which may well not be the real one, and another order would have others.", "The couplings are from the energies of collinear orders, with the relaxed crystal held. 13 runs were made, in cells of up to 112 atoms. The k-meshes have 6 to 12 points.", "The model leaves out anisotropy, which can hold a collinear order against a small gain.", "The Curie–Weiss temperature is much rougher than an ordering temperature, and can have the wrong sign where couplings compete.", "A coupling's neighbours are the number of such pairs that an atom of its first site has, on average.", "With the same couplings, quantum spins S would have mean-field and Curie–Weiss temperatures (S + 1)/S times as large as these classical ones.", "The model leaves out the spins' dipolar energy, which matters where they order at a few kelvin.", "The remaining notes are on the crystal's structure and ground state.", "The gap in r²SCAN is typically 20 to 30% too narrow, by our tests.", "r²SCAN can choose the wrong magnetic order, or give one to a crystal that really has none."], "caution": "Some of these results are doubtful; see the notes after them.", "values": {"curie_temperature_K": null, "mean_field_temperature_K": null, "curie_weiss_temperature_K": -0.3, "model_keeps_the_order": false, "magnon_bandwidth_meV": null, "mean_spins_with_what_they_induce_μB": {"Gd": 7.0}, "chief_couplings": [{"pair": "Gd–Gd", "distance_Å": 5.9, "neighbours": 4, "J_meV": -0.02}, {"pair": "Gd–Gd", "distance_Å": 6.72, "neighbours": 2, "J_meV": 0.0}, {"pair": "Gd–Gd", "distance_Å": 6.97, "neighbours": 2, "J_meV": 0.0}, {"pair": "Gd–Gd", "distance_Å": 7.05, "neighbours": 2, "J_meV": 0.0}, {"pair": "Gd–Gd", "distance_Å": 7.62, "neighbours": 4, "J_meV": 0.0}]}, "structure": {"cell": {"a": 9.521, "b": 6.97, "c": 11.871}, "sites": [["Ba", "8d", 0.1201, 0.2393, 0.0712], ["Gd", "4c", 0, 0.7734, 0.25], ["C", "8d", 0.1944, 0.4791, 0.3219], ["O", "8d", 0.0888, 0.4803, 0.8861], ["O", "8d", 0.1897, 0.4585, 0.7191], ["O", "8d", 0.2025, 0.1181, 0.8583], ["F", "4c", 0, 0.1059, 0.25], ["F", "8d", 0.0956, 0.1493, 0.5756]], "relaxed_in": "r²SCAN", "starting_structure": "a measured one from the Crystallography Open Database"}, "ground_state": {"method": "r²SCAN", "program": "dft", "energy_above_hull_meV_per_atom": 0, "magnetic_order": "ferromagnetic", "kind_of_order_is_decided_in_this_method": false}, "notes_on_the_results": {"notes": ["They are fitted to E = −Σ J e·e over pairs of unit vectors, so a positive J favours parallel spins. There are 5 couplings, out to 7.6 Å, which take in those of longer bonds. The fit misses the energies by 0.00 meV per spin, where those energies span 0.08 meV per spin. One of the orders lies 0.08 meV per spin below the calculated order.", "All of one atom's couplings add up to: Gd −0.08 meV.", "Cooled in UppASD, the model ends in a spiral or canted state, 0.08 meV per spin below this order. In that state the Gd–Gd pairs at 5.90 Å that are parallel in this order have a mean cosine of −1.00, and the Gd–Gd pairs at 6.72 Å that are parallel in this order have a mean cosine of +0.14.", "In a classical Monte Carlo (UppASD) the cooled state orders at 0.05 K, against 0.30 K in mean field. Since that state isn't the collinear order that was calculated, neither of its temperatures is given as a value. In two directions or three the order has next to no stiffness against a slow twist, since its couplings are weak there, or cancel. The Monte Carlo's figure then rests on what little holds the order together, and on the shape of the sample that was simulated, so it isn't given as a value. Whether and where the real crystal orders would also depend on quantum fluctuations and on the anisotropy, which is left out.", "The remaining notes are on the crystal's structure and ground state.", "The magnetic order is undecided, since the lowest states are too close to rank with confidence."]}, "run_times": {"this_property": ["r²SCAN single point, 13 runs (spin-polarised): from 20 s (56 atoms, 12 k-points) to 50 s (112 atoms, 9 k-points) on 16 vCPUs (AMD EPYC), summing to 7.8 min.", "UppASD, classical Heisenberg Monte Carlo temperature scan with the model's ground state (4 spins and 28 couplings per cell, supercells of some thousands of spins): 54 s on 16 vCPUs (AMD EPYC).", "Together these used 2.3 vCPU-hours."]}}